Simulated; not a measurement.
{"formula": "Sr2YTaO6", "space_group": "P2_1/c", "property": "relaxed structure and ground state", "method": {"name": "B3LYP", "program": "dft", "in_general": "The crystal is relaxed with density functional theory in a plane-wave PAW code, using B3LYP, a hybrid functional that was fitted to molecules, with a fifth of exact exchange, with spin. DFT starts from a learned potential's guess (PET-MAD or PET-OMat) where that lies near the starting structure, and from the starting structure too where the guess goes far. A few collinear magnetic orders are tried wherever a moment survives, and the relaxation keeps the starting symmetry unless such an order lowers it. All this is at 0 K, for perfectly ordered crystals, without zero-point energy, spin–orbit coupling, a Hubbard U or long-range dispersion forces. Here r²SCAN relaxes each crystal first and searches its magnetic orders. B3LYP then relaxes it again on a coarser k-mesh, and its energy is corrected to the usual mesh by the change that r²SCAN shows between the two. In HSE06, where we tested it, that leaves an error of about 2 meV per atom in an insulator, and up to 20 in a metal. Where both functionals give a crystal no moments and a gap of over 0.15 eV, and r²SCAN shows that the coarser mesh displaces its structure, that is corrected in the same way."}, "values": {"volume_Å3_per_atom": 14.39, "density_g_per_cm3": 6.25, "formation_energy_eV_per_atom": -3.489, "band_gap_eV": 5.77, "least_direct_gap_eV": 5.81, "magnetic_order": "none"}, "structure": {"cell": {"a": 5.842, "b": 5.93, "c": 10.14, "beta": 125.01}, "sites": [["Sr", "4e", 0.2578, 0.0365, 0.7494], ["Y", "2a", 0, 0, 0], ["Ta", "2d", 0.5, 0, 0.5], ["O", "4e", 0.1851, 0.0249, 0.2659], ["O", "4e", 0.2675, 0.697, 0.0407], ["O", "4e", 0.3507, 0.2266, 0.045]], "relaxed_in": "B3LYP", "starting_structure": "a measured one from the Crystallography Open Database", "before_relaxation": {"space_group": "P2_1/c", "cell": {"a": 5.812, "b": 5.859, "c": 10.075, "beta": 125.08}, "sites": [["Sr", "4e", 0.2557, 0.0295, 0.7497], ["Y", "2a", 0, 0, 0], ["Ta", "2d", 0.5, 0, 0.5], ["O", "4e", 0.1883, 0.0196, 0.2635], ["O", "4e", 0.2658, 0.6984, 0.0384], ["O", "4e", 0.3441, 0.2259, 0.041]]}}, "measured": ["Measured at 293 K: a = 5.812 Å, b = 5.859 Å, c = 10.075 Å and β = 125.08° (Howard et al., Acta Crystallographica B, 2005; COD 2100266). The relaxed volume is 2.5% larger. In the measured cell, the relaxed fractional coordinates put every atom within 0.05 Å of its measured place."], "notes_on_the_results": {"notes": ["Relaxed Sr₂YTaO₆: space group P2_1/c, 20 atoms in the primitive cell, 14.39 Å³ per atom, 6.25 g/cm³", "Neighbours: Sr has 8 O at 2.53 to 2.95 Å [2 more O at 3.37 Å]. Y has 6 O (4 at 2.26 and 2 at 2.27 Å) [YO₆ octahedron]. Ta has 6 O at 2.01 Å [TaO₆ octahedron]. O1 has 1 Ta at 2.01 Å, 1 Y at 2.26 Å and 2 Sr at 2.53 and 2.66 Å. O2 has 1 Ta at 2.01 Å, 1 Y at 2.26 Å and 3 Sr (1 at 2.56, 1 at 2.82 and 1 at 2.94 Å). O3 has 1 Ta at 2.01 Å, 1 Y at 2.27 Å and 3 Sr (1 at 2.56, 1 at 2.80 and 1 at 2.95 Å). The shortest Sr–Y distance is 3.44 Å and Sr–Ta 3.45 Å.", "Formation energy: −3.489 eV per atom, from fcc Sr (space group Fm-3m), hcp Y (space group P6_3/mmc, antiferromagnetic in the lowest state that our search found in B3LYP, unlike the real metal), bcc Ta (space group Im-3m) and O₂ molecules.", "Magnetism: no moments.", "r²SCAN had relaxed the crystal to 14.09 Å³ per atom.", "Band gap (B3LYP): 5.77 eV, indirect, from a point near k = (0.16, 0, −0.32) to Γ. At their nearest, the two edges' k-points lie 0.21 Å⁻¹ apart. The least direct gap is 5.81 eV, at Γ. On this structure r²SCAN's gap is 4.37 eV, and its least direct gap is 4.40 eV. Here k is in the reciprocal axes of the conventional cell."]}, "run_times": {"this_calculation": ["r²SCAN single point, 2 runs (20 atoms): 8 s (12 k-points) and 23 s (36 k-points, spin-polarised) on 4 vCPUs (Intel Xeon).", "r²SCAN single point, 2 runs (20 atoms, 150 k-points): 6 to 7 s each on 16 vCPUs (AMD EPYC).", "r²SCAN relaxation (20 atoms, 36 k-points, 4 steps): 6 s on 16 vCPUs (AMD EPYC).", "B3LYP relaxation (20 atoms, 12 k-points, 5 steps): 45 s on 16 vCPUs (Intel Xeon).", "r²SCAN single point with band energies, 2 runs (20 atoms, 36 k-points): 7 s (bands at 50 k-points) and 8 s (bands at 96 k-points) on 16 vCPUs (AMD EPYC).", "r²SCAN single point with band energies (20 atoms, 36 k-points, bands at 10 k-points): 13 s on 4 vCPUs (Intel Xeon).", "B3LYP single point with band energies (20 atoms, 24 k-points, bands at 4 k-points): 20 s on 16 vCPUs (AMD EPYC).", "Together these used 29 vCPU-minutes."]}}